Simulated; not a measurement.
{"formula": "Y2Ga3", "space_group": "Fdd2", "property": "plasma frequency and Fermi velocity", "method": {"name": "r²SCAN", "program": "The DFT code and BoltzTraP2 26.3.1", "known_error": "In our tests on 28 metals, its plasma frequencies missed the measured ones by 13% in the median and were mostly too high, most of all in the magnets Fe and FeSn, at 1.7 and 2.6 times the measured."}, "notes": ["BoltzTraP2 interpolated the bands from 475 irreducible k-points. The sums over the Fermi surface are at 300 K, without spin–orbit coupling. The plasma frequency is Drude's, unscreened. All electrons are taken to have one mean free path λ, which isn't calculated. Correlations that make electrons heavier are left out."], "structure": {"cell": {"a": 10.06, "b": 14.706, "c": 5.778}, "sites": [["Y", "16b", 0.0789, 0.1985, 0], ["Ga", "8a", 0, 0, 0.1799], ["Ga", "16b", 0.0708, 0.1205, 0.5029]], "relaxed_in": "r²SCAN", "starting_structure": "a calculated one from the Alexandria database"}, "values": {"plasma_frequency_eV": 2.84, "rms_fermi_velocity_1e5_m_per_s": 3.24, "resistivity_times_mean_free_path_1e-16_ohm_m2": 22.1, "lowest_plasma_frequency_eV": 2.12, "highest_plasma_frequency_eV": 3.28, "resistivity_times_mean_free_path_along_best_axis_1e-16_ohm_m2": 17.5, "resistivity_times_mean_free_path_along_worst_axis_1e-16_ohm_m2": 36.9}, "ground_state": {"method": "r²SCAN", "program": "dft", "energy_above_hull_meV_per_atom": 66, "magnetic_order": "none"}, "notes_on_the_results": {"notes": ["The plasma frequency is 3.28 eV along a, 2.98 along c and 2.12 along b, with a root mean square of 2.84. On their own k-mesh, these sums have 0.63 states per eV and atom at the Fermi level.", "The resistivity times λ is 17.5 × 10⁻¹⁶ Ω m² along a, 19.4 along c and 36.9 along b, with a harmonic mean of 22.1.", "The remaining notes are on the crystal's structure and ground state.", "Another structure of this formula, one from Alexandria in space group Cmcm, lies 66 meV per atom below the crystal."]}, "run_times": {"this_property": ["r²SCAN single point with band energies, 5 runs (10 atoms, 240 k-points): from 18 s (bands at 77 k-points) to 28 s (bands at 320 k-points) on 16 vCPUs, summing to 1.9 min.", "BoltzTraP2, band interpolation and Boltzmann transport, 3 runs (10 atoms, 6 bands): from 3 s (77 irreducible k-points) to 4 s (475 irreducible k-points) on 4 vCPUs (Intel Xeon), summing to 11 s.", "Together these used 31 vCPU-minutes."]}}